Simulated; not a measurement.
{"formula": "Co2PdPtSi2", "space_group": "P4mm", "property": "magnetic moments under pressure", "method": {"name": "r²SCAN, from cells of slightly less and more volume with the shape and atoms relaxed, at 0 K", "program": "dft", "known_error": "In our tests of r²SCAN on three strongly magnetic metals, the net moment's fall with pressure was within 12% of the measured one in two of them, but three times too small in YFe₂, and in 29 crystals whose d ln m/d ln V was 1 or more, another meta-GGA found no magnetic order in half, and typically differed by a factor of two in the rest."}, "notes": ["The values leave out spin–orbit coupling.", "The remaining notes are on the crystal's structure and ground state.", "r²SCAN puts the magnetic metals Cr, Fe and Co too low in energy beside many of their compounds, so one that has been made can seem unstable, most of all where that element is among its competing phases."], "caution": "Some of these results are doubtful; see the notes after them.", "structure": {"cell": {"a": 3.552, "c": 5.963}, "sites": [["Co", "2c", 0.5, 0, 0], ["Pd", "1a", 0, 0, 0.3694], ["Pt", "1b", 0.5, 0.5, 0.6348], ["Si", "1a", 0, 0, 0.7665], ["Si", "1b", 0.5, 0.5, 0.2343]], "relaxed_in": "r²SCAN", "starting_structure": "a calculated one from the Open Quantum Materials Database"}, "values": {"log_moment_slope_with_log_volume": null, "hydrostatic_bulk_modulus_GPa": 218}, "ground_state": {"method": "r²SCAN", "program": "dft", "energy_above_hull_meV_per_atom": 74, "magnetic_order": "ferromagnetic", "kind_of_order_is_decided_in_this_method": false}, "notes_on_the_results": {"notes": ["With 2% less and more volume (steps of 0.02 in ln V), and the shape and atoms relaxed, in the same magnetic order, the pressure changes by +4.58 and −4.13 GPa, which is a bulk modulus of 218 GPa. Each 1% of volume changes a by 0.40% and c by 0.20%.", "The integral of the spin density's size, which is 0.10 μB per atom, changes by −8.53% when squeezed and by +15.38% when stretched. Those make no single slope, as where the spin state changes. The squeezed side alone gives a d ln m/d ln V of 4.27 and the stretched side 7.69, and neither counts as a result.", "The remaining notes are on the crystal's structure and ground state.", "The magnetic order is undecided, since the lowest states are too close to rank with confidence. DFT often gives a metal weak moments that the real one lacks, so this one's may not be real."]}, "run_times": {"this_property": ["r²SCAN relaxation in a fixed cell, 7 runs (6 atoms, 1,210 k-points, spin-polarised): from 12 s (3 steps) to 26 s (4 steps) on 16 vCPUs (AMD EPYC), summing to 2.4 min."]}}